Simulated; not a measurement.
{"formula": "SrMnIrSi2", "space_group": "I-4m2", "property": "magnetocrystalline anisotropy and orbital moments", "method": {"name": "r²SCAN with spin–orbit coupling, in the projected form, by second variation, summed by tetrahedra", "program": "dft", "known_error": "On 20 ferromagnetic metals in our tests, given their measured structures and orders, it had the measured easy direction for 16 and the anisotropy constant within a factor of two for 10, but another order can reverse its sign. r²SCAN has no unique form for spins that can tilt. On 60 random magnets with small cells, in the DFT code but with smearing, older PAW data and coarser k-meshes, the spin–orbit part in its multicollinear form, which we trust less, differed from the projected form's by a median of 21%, and had the other sign for 6. In the projected form, second variation came within 10% of self-consistent runs for 56 of the 58 of those that had both."}, "notes": ["The anisotropy field is 2K/M, the magnetic hardness is √(K/μ₀M²), and the bound on the energy product is for a coercivity as large as that field.", "With so heavy an element, second variation can be a third off a self-consistent result.", "The anisotropy is for 0 K, and includes the dipolar energy. We haven't tested the orbital moments against measurements.", "The remaining notes are on the crystal's structure and ground state.", "r²SCAN can give a metal moments that are too large, or that the real one lacks, and can choose the wrong order."], "caution": "The crystal's structure or ground state is in some doubt; see the notes after the results.", "structure": {"cell": {"a": 4.08, "c": 10.678}, "sites": [["Sr", "2a", 0, 0, 0], ["Mn", "2c", 0, 0.5, 0.25], ["Ir", "2d", 0, 0.5, 0.75], ["Si", "4e", 0, 0, 0.3727]], "relaxed_in": "r²SCAN", "starting_structure": "a calculated one from the Alexandria database"}, "values": {"anisotropy_constant_MJ_per_m3": 2.65, "anisotropy_energy_meV_per_magnetic_atom": 1.5, "easy_axis": "c", "direction_is_clear_of_the_k_point_error": true, "anisotropy_field_T": 19, "magnetic_hardness_parameter": 5.15, "bound_on_the_energy_product_kJ_per_m3": 25, "spin_magnetisation_T": 0.35, "orbital_moments_μB": {"spins along c": {"Mn": 0.052, "Ir": 0.066}, "spins along a": {"Mn": 0.058, "Ir": 0.018}}}, "ground_state": {"method": "r²SCAN", "program": "dft", "energy_above_hull_meV_per_atom": 24, "magnetic_order": "ferromagnetic", "kind_of_order_is_decided_in_this_method": false}, "notes_on_the_results": {"notes": ["Spin–orbit coupling is added to the collinear state by second variation. In r²SCAN the spin moments within atomic spheres are Sr −0.03, Mn 3.04, Ir −0.08, Si −0.09 μB.", "The easy axis is c. Spins at right angles to it, along a, cost 1.47 meV per magnetic atom more, so K = 2.65 MJ/m³, to within about 0.09 from the k-points and how they are summed.", "In meV per magnetic atom, the energy along a less that along c is made of +1.46 from spin–orbit coupling in second variation with smearing, +0.02 from removing the smearing and −0.01 from the dipolar fields between the atoms (without a sample's shape). Half the change in each element's spin–orbit energy is Sr +0.16, Mn +0.88, Ir +0.25, Si −0.04. That splits what two elements cause together equally between them, and would add up to the first part if second order were exact.", "Orbital moments are means over a site's atoms, projected on orthogonalised (Löwdin) atomic orbitals, in second variation, and positive where parallel to the atom's spin.", "The dipolar part is summed over the spin density of the run without spin–orbit coupling. It leaves out each atom's field on itself, taking an atom to be all the points that lie nearest to it.", "In its projected form, r²SCAN sees the spin density only along the direction that is being tested, so a tilt of the spins away from that direction has no exchange field.", "The finest k-mesh has 4,096 points. The directions' energies are summed on it by tetrahedra, which have no smearing but converge more slowly with the k-mesh. The density, the spin and orbital moments and the elements' shares have a Gaussian smearing of 0.1 eV. The PAW data and the cutoff, of 627 eV, are the defaults of the DFT code.", "The remaining notes are on the crystal's structure and ground state.", "The magnetic order is undecided, since the lowest states are too close to rank with confidence."]}, "run_times": {"this_property": ["r²SCAN single point (5 atoms, 512 k-points, spin-polarised): 21 s on 4 vCPUs (Intel Xeon).", "NumPy and SciPy, dipolar sum over the spin density: 2 s on 4 vCPUs (Intel Xeon).", "r²SCAN single point with force-theorem magnetic anisotropy, continued from the converged state, 2 runs (5 atoms, 512 k-points, spin-polarised): 48 s and 2.9 min (4,096-point k-mesh for the non-self-consistent bands) on 4 vCPUs (Intel Xeon).", "Together these used 16 vCPU-minutes."]}}